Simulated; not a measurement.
{"material": "amorphous SiO₂/largely crystalline HfO₂ with an oxide layer of 75% Y and 25% P", "family": "dipole layers between amorphous silica and largely crystalline hafnia", "design": {"dopant": "P", "codopant": "Y", "share": 75}, "added_cations_1e14_per_cm2": {"P": 1.81, "Y": 5.44}, "method": "Learned potentials made this structure. NEP89 quenched the two films, and PET-MAD relaxed them, and then, with every mass set to 25 u, melted the middle of the stack at 5000 K, held it at 3200 K for 4.5 ps, cooled it to 1400 K in 9 ps and then to 100 K, and relaxed it. r²SCAN at 500 eV (PAW, Γ point, dipole correction) then relaxed it for up to 12 steps, towards 0.12 eV/Å. Atoms tagged 0 stayed where the potentials put them, and those tagged 2 moved as one body. The undoped stacks' and crystalline oxides' values were calculated beforehand in the DFT code, with the same PAW files. A threshold shift is the vacuum step of a blank, which is the same stack with a layer of HfO₂, less this stack's. In trials with P alone, no chain of bonds joined the silica to the hafnia in 3 of 16 cells. The shift of such a cell is that of two separate faces with the oxide between them, and not of a bonded gate stack.", "check_against_measurements": "This method missed its check: for six elements, differences between mean shifts were 0.32 V off, where 0.25 was allowed and predicting no change gives 0.44. That supports a large change's direction, and not its size. The other quantities are unchecked. No measured shift was compared for P. Measured with Y alone, in other stacks: −0.14 V for 0.1 nm of its oxide, and −0.22 V for 0.7 nm (Zheng et al., IEEE Transactions on Electron Devices, 2022).", "limits": "There is no silicon channel, gate metal or fixed charge, and the layer was put at the interface by hand. The potentials have no explicit long-range electrostatics. PET-MAD's energies favour large dipoles more than r²SCAN's do, so it probably exaggerates differences between layers. The slab's free faces can set its gap. The melt's height is fixed by an assumed volume for each oxide, which the added thickness mostly repeats.", "note": "This is one small glass. Its step scatters from glass to glass by 0.6 to 1.2 V, depending on the layer, so only the mean of many is a prediction. A state's shares are as the DFT code divides it among the atoms, and another division would give other shares.", "zero_of_the_shifts": "The blank only adds HfO₂ to HfO₂, which should shift nothing, yet its vacuum step lies 0.26 ± 0.05 V from that of the stack with no layer, for an unknown cause. So the zero of these shifts is unsure by about that much, and those from the blank were mostly more negative than the measured ones.", "threshold_shift_of_all_cells_V": {"mean": -0.339, "standard_error": 0.076, "cells": 128, "mean_from_the_stack_with_no_layer": -0.074}, "r2SCAN": {"vacuum_step_hafnia_less_silica_eV": -1.049, "slab_gap_eV": 4.161, "highest_filled_state_shares": {"O": 0.95, "Si": 0.0, "Hf": 0.05, "Y": 0.0, "P": 0.0}, "lowest_empty_state_shares": {"O": 0.39, "Si": 0.0, "Hf": 0.61, "Y": 0.0, "P": 0.0}, "threshold_shift_V": -0.806, "largest_force_left_eV_per_angstrom": 0.078, "dopants": {"P": {"effective_coordination_number": 3.98, "oxygen_bond_angstrom": 1.532, "share_of_its_oxygens_on_Si": 0.38, "share_of_its_oxygens_on_Hf": 0.38}, "Y": {"effective_coordination_number": 5.32, "oxygen_bond_angstrom": 2.255, "share_of_its_oxygens_on_Si": 0.41, "share_of_its_oxygens_on_Hf": 0.62}}, "Si_O_Si_bridges": 40, "oxygens_on_one_Si": 16, "O_O_bonds": 0}, "structure_from_the_learned_potentials": {"cell_angstrom": [10.5, 10.5, 30.0], "elements": "O O O O O O O O O O Si O O Si O Si O Si Si Si O O Si O Si Si O O O O O O O O O Si Si Si Si O O O O Si Si Si Si O O O O O O Si O Si Si Si O Si Si O O O Si O O O O O O O Hf O O Hf O O O Hf Hf O Hf O Hf Hf Hf Hf O Hf O O Hf O O O Hf Hf Hf O O O O O O O O O O O O Hf Hf O Hf Hf O O O Hf O O Hf O O O O O Hf O O O O O O Hf O O Hf O O O O Hf O O Y O O Y O O O P Y O O Y P Y Y O O O O O", "tags": "0000001010011001100101110011100000010111111100110101001010111010101111111112112222111122112121221122222111122212112212111111212121221221221122221111111111111111111111", "positions_angstrom": [[5.554, 1.892, 6.476], [6.562, 4.452, 5.968], [10.26, 9.547, 7.913], [0.335, 1.472, 9.032], [4.855, 10.169, 7.84], [3.696, 0.195, 5.5], [9.192, 4.645, 12.358], [0.95, 10.071, 5.586], [1.671, 8.412, 12.354], [6.982, 8.707, 7.941], [5.445, 3.518, 6.77], [7.111, 7.019, 15.39], [4.626, 1.975, 11.87], [2.313, 3.588, 6.404], [0.058, 5.784, 8.179], [3.473, 7.288, 9.823], [2.363, 4.46, 14.227], [0.138, 5.9, 6.564], [1.889, 1.726, 8.636], [7.163, 8.632, 15.525], [4.656, 7.613, 8.745], [2.322, 6.167, 9.49], [3.087, 6.387, 16.95], [0.229, 4.347, 10.245], [2.177, 0.62, 5.96], [10.296, 10.442, 9.242], [8.071, 3.842, 9.912], [2.746, 0.183, 11.906], [9.577, 2.32, 11.477], [8.821, 9.131, 5.883], [3.919, 3.954, 6.312], [5.776, 3.847, 8.36], [0.394, 7.495, 6.214], [2.238, 0.575, 7.568], [6.264, 9.827, 5.7], [6.03, 2.309, 12.604], [7.304, 8.705, 6.328], [3.102, 1.712, 11.44], [0.73, 5.787, 9.664], [1.766, 6.415, 15.996], [8.826, 0.214, 9.992], [6.39, 5.868, 10.175], [2.824, 8.76, 9.991], [1.194, 5.441, 14.8], [7.601, 5.665, 6.41], [6.919, 4.729, 9.164], [8.622, 0.98, 11.408], [5.815, 9.405, 15.824], [7.612, 5.646, 8.032], [4.287, 6.921, 11.169], [9.173, 5.46, 5.963], [9.332, 0.152, 12.677], [2.057, 3.175, 7.951], [10.387, 9.056, 6.37], [0.624, 9.83, 10.465], [5.102, 0.3, 6.356], [5.912, 7.22, 11.003], [5.566, 8.991, 8.706], [0.743, 6.352, 13.522], [2.02, 9.467, 11.187], [9.322, 3.884, 10.951], [7.103, 7.134, 5.873], [6.672, 7.153, 12.391], [1.957, 2.213, 5.537], [0.452, 7.369, 12.349], [1.336, 4.87, 6.054], [6.048, 8.766, 10.297], [3.997, 5.092, 16.615], [2.09, 2.769, 12.034], [0.188, 6.831, 10.835], [2.961, 1.639, 9.817], [7.133, 1.315, 11.863], [8.367, 2.946, 19.133], [3.293, 1.201, 18.768], [8.248, 6.983, 20.846], [1.26, 7.169, 22.968], [8.01, 4.508, 20.351], [6.749, 6.762, 18.622], [8.26, 5.803, 24.444], [10.01, 4.504, 24.073], [4.762, 1.92, 22.971], [4.762, 5.8, 24.44], [9.82, 5.621, 20.35], [8.155, 9.778, 20.409], [4.665, 2.701, 18.993], [6.481, 5.869, 20.367], [6.508, 9.753, 24.07], [6.513, 4.507, 24.071], [1.196, 1.504, 20.66], [6.32, 0.246, 20.354], [6.508, 8.28, 22.678], [1.165, 9.405, 20.695], [1.259, 1.918, 22.972], [1.314, 6.592, 20.743], [1.259, 8.609, 24.493], [8.258, 0.551, 24.447], [4.478, 9.523, 17.333], [9.953, 0.288, 20.375], [10.008, 9.754, 24.071], [3.011, 3.03, 22.686], [10.01, 3.03, 22.685], [8.257, 8.61, 24.49], [4.763, 3.36, 24.497], [8.486, 1.403, 16.01], [7.599, 3.854, 17.449], [4.698, 6.773, 20.858], [4.758, 1.781, 20.845], [4.756, 0.551, 24.443], [10.01, 8.28, 22.681], [3.01, 8.281, 22.681], [1.725, 1.445, 14.542], [8.259, 7.168, 22.966], [3.165, 5.582, 20.289], [10.151, 9.752, 14.845], [4.759, 7.169, 22.966], [3.011, 4.504, 24.073], [10.201, 9.471, 18.567], [1.261, 5.799, 24.441], [10.278, 3.977, 19.302], [6.876, 2.579, 15.985], [2.843, 3.759, 19.621], [5.156, 2.54, 16.95], [1.182, 8.104, 19.188], [2.523, 6.432, 18.505], [8.261, 3.361, 24.497], [10.002, 6.904, 18.855], [10.007, 5.751, 22.485], [6.403, 3.846, 12.444], [8.26, 1.918, 22.973], [6.042, 9.713, 18.556], [1.259, 3.358, 24.5], [3.002, 0.502, 22.486], [8.493, 1.774, 20.87], [3.01, 5.753, 22.486], [10.006, 0.502, 22.488], [2.99, 0.025, 20.402], [4.76, 8.608, 24.494], [6.507, 0.502, 22.486], [9.641, 0.062, 16.796], [4.697, 9.688, 20.797], [1.257, 0.55, 24.445], [6.512, 5.752, 22.483], [6.513, 3.031, 22.684], [3.008, 9.756, 24.071], [4.159, 7.59, 16.832], [6.345, 4.352, 15.134], [0.578, 3.016, 13.438], [3.392, 0.272, 16.046], [2.493, 2.62, 16.566], [1.321, 2.517, 18.653], [2.842, 9.144, 18.684], [9.684, 1.424, 18.558], [9.593, 8.19, 12.86], [2.198, 1.216, 15.965], [4.057, 3.469, 15.093], [5.846, 1.986, 14.217], [8.28, 9.017, 16.693], [7.401, 5.466, 13.422], [9.248, 9.469, 13.667], [8.184, 8.308, 18.845], [6.164, 5.656, 16.895], [6.582, 1.888, 19.073], [5.164, 4.664, 19.397], [7.794, 9.296, 14.116], [1.074, 0.686, 16.885], [10.475, 4.435, 15.066]]}, "structure_after_r2SCAN": {"cell_angstrom": [10.5, 10.5, 30.0], "elements": "O O O O O O O O O O Si O O Si O Si O Si Si Si O O Si O Si Si O O O O O O O O O Si Si Si Si O O O O Si Si Si Si O O O O O O Si O Si Si Si O Si Si O O O Si O O O O O O O Hf O O Hf O O O Hf Hf O Hf O Hf Hf Hf Hf O Hf O O Hf O O O Hf Hf Hf O O O O O O O O O O O O Hf Hf O Hf Hf O O O Hf O O Hf O O O O O Hf O O O O O O Hf O O Hf O O O O Hf O O Y O O Y O O O P Y O O Y P Y Y O O O O O", "tags": "0000001010011001100101110011100000010111111100110101001010111010101111111112112222111122112121221122222111122212112212111111212121221221221122221111111111111111111111", "positions_angstrom": [[5.554, 1.892, 6.476], [6.562, 4.452, 5.968], [10.26, 9.547, 7.913], [0.335, 1.472, 9.032], [4.855, 10.169, 7.84], [3.696, 0.195, 5.5], [9.196, 4.579, 12.286], [0.95, 10.071, 5.586], [1.603, 8.357, 12.345], [6.982, 8.707, 7.941], [5.445, 3.518, 6.77], [6.983, 6.784, 15.263], [4.435, 2.118, 11.968], [2.313, 3.588, 6.404], [0.058, 5.784, 8.179], [3.452, 7.208, 9.778], [2.152, 4.221, 14.137], [0.138, 5.9, 6.564], [1.889, 1.726, 8.636], [6.987, 8.399, 15.36], [4.656, 7.613, 8.745], [2.366, 6.018, 9.454], [2.964, 6.064, 16.824], [0.225, 4.239, 10.183], [2.177, 0.62, 5.96], [10.296, 10.442, 9.242], [8.071, 3.81, 9.84], [2.88, 0.03, 11.802], [9.412, 2.23, 11.438], [8.821, 9.131, 5.883], [3.919, 3.954, 6.312], [5.776, 3.847, 8.36], [0.394, 7.495, 6.214], [2.238, 0.575, 7.568], [6.264, 9.827, 5.7], [5.972, 2.181, 12.489], [7.304, 8.705, 6.328], [3.01, 1.611, 11.411], [0.761, 5.681, 9.634], [1.626, 6.197, 15.912], [8.786, 0.149, 9.902], [6.373, 5.846, 10.179], [2.67, 8.612, 9.918], [1.027, 5.264, 14.698], [7.601, 5.665, 6.41], [6.919, 4.729, 9.164], [8.481, 0.882, 11.309], [5.611, 9.13, 15.624], [7.612, 5.646, 8.032], [4.257, 6.906, 11.145], [9.173, 5.46, 5.963], [9.123, 0.054, 12.615], [2.057, 3.175, 7.951], [10.387, 9.056, 6.37], [0.607, 9.874, 10.5], [5.102, 0.3, 6.356], [5.883, 7.198, 11.003], [5.566, 8.991, 8.706], [0.661, 6.278, 13.481], [1.993, 9.373, 11.158], [9.304, 3.809, 10.887], [7.103, 7.134, 5.873], [6.613, 7.066, 12.4], [1.957, 2.213, 5.537], [0.408, 7.286, 12.295], [1.336, 4.87, 6.054], [6.038, 8.751, 10.303], [3.816, 4.747, 16.443], [1.831, 2.5, 11.966], [0.227, 6.735, 10.783], [2.985, 1.618, 9.789], [6.938, 1.147, 11.63], [8.198, 2.572, 18.973], [3.189, 0.767, 18.54], [8.091, 6.577, 20.659], [1.087, 6.723, 22.782], [7.85, 4.103, 20.202], [6.581, 6.396, 18.468], [8.086, 5.357, 24.258], [9.837, 4.058, 23.887], [4.589, 1.474, 22.785], [4.589, 5.354, 24.254], [9.662, 5.226, 20.167], [7.988, 9.368, 20.193], [4.51, 2.309, 18.79], [6.32, 5.465, 20.186], [6.335, 9.306, 23.884], [6.34, 4.061, 23.885], [1.041, 1.085, 20.467], [6.154, -0.156, 20.156], [6.335, 7.834, 22.492], [1.01, 8.983, 20.531], [1.086, 1.472, 22.786], [1.143, 6.174, 20.569], [1.086, 8.163, 24.307], [8.085, 0.105, 24.262], [4.285, 9.216, 17.153], [9.788, -0.128, 20.195], [9.835, 9.308, 23.885], [2.838, 2.584, 22.501], [9.837, 2.584, 22.499], [8.084, 8.164, 24.304], [4.59, 2.914, 24.311], [8.373, 1.162, 15.885], [7.414, 3.57, 17.346], [4.536, 6.359, 20.689], [4.585, 1.359, 20.646], [4.583, 0.105, 24.257], [9.837, 7.834, 22.495], [2.837, 7.835, 22.495], [1.491, 1.159, 14.388], [8.086, 6.722, 22.78], [3.018, 5.154, 20.125], [10.005, 9.531, 14.713], [4.586, 6.722, 22.78], [2.838, 4.058, 23.887], [10.06, 9.091, 18.388], [1.088, 5.353, 24.255], [10.112, 3.585, 19.121], [6.755, 2.337, 15.855], [2.682, 3.336, 19.438], [4.998, 2.218, 16.739], [1.024, 7.707, 19.017], [2.409, 6.056, 18.372], [8.088, 2.915, 24.312], [9.852, 6.504, 18.664], [9.834, 5.305, 22.299], [6.504, 3.663, 12.32], [8.087, 1.471, 22.787], [5.835, 9.366, 18.358], [1.086, 2.912, 24.314], [2.829, 0.056, 22.3], [8.313, 1.354, 20.686], [2.837, 5.307, 22.301], [9.832, 0.056, 22.302], [2.84, -0.382, 20.21], [4.586, 8.162, 24.308], [6.334, 0.056, 22.301], [9.476, -0.23, 16.667], [4.534, 9.274, 20.61], [1.084, 0.104, 24.259], [6.338, 5.306, 22.297], [6.34, 2.585, 22.498], [2.835, 9.309, 23.885], [4.084, 7.226, 16.714], [6.22, 4.11, 14.985], [0.368, 2.814, 13.399], [3.194, -0.06, 15.81], [2.347, 2.291, 16.39], [1.153, 2.13, 18.486], [2.658, 8.759, 18.477], [9.525, 1.048, 18.408], [9.494, 8.087, 12.672], [2.018, 0.897, 15.784], [3.895, 3.159, 14.904], [5.831, 1.752, 14.064], [8.081, 8.778, 16.544], [7.362, 5.318, 13.348], [9.094, 9.308, 13.533], [8.059, 7.896, 18.645], [5.96, 5.412, 16.705], [6.42, 1.504, 18.876], [4.976, 4.266, 19.25], [7.647, 9.09, 13.98], [0.915, 0.378, 16.735], [10.259, 4.317, 14.953]]}, "run_times": ["melt and quench of 2 cells with the learned potential PET-MAD, 64 runs (166 atoms): 2,109 to 5,119 s each on 4 vCPUs (AMD EPYC, Intel Xeon).", "r²SCAN relaxation, 128 runs (166 atoms): 110 to 1,414 s each on 16 vCPUs (AMD EPYC, Intel Xeon).", "HSE06 single point, 4 runs (166 atoms): 738 to 1,141 s each on 16 vCPUs (Intel Xeon)."]}